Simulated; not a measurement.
{"formula": "Cu2CdSnS4", "space_group": "I-42m", "property": "phonon-limited carrier mobility", "of": {"carriers": "electrons"}, "method": {"name": "An attempt at the Boltzmann equation with all phonons and electron–phonon matrix elements in PBEsol at the structure given", "program": "ABINIT 10.8.3"}, "notes": ["The remaining notes are on the crystal's structure and ground state.", "The ground state's two gaps alone don't show whether spin–orbit coupling has inverted the bands.", "r²SCAN puts Cu's and Ag's filled d levels too high, so such a compound's gap is typically 0.6 to 1.1 eV too narrow, and can close."], "caution": "Some of these results are doubtful; see the notes after them.", "structure": {"cell": {"a": 5.583, "c": 10.879}, "sites": [["Cu", "4d", 0, 0.5, 0.25], ["Cd", "2a", 0, 0, 0], ["Sn", "2b", 0, 0, 0.5], ["S", "8i", 0.2415, 0.2415, 0.3603]], "relaxed_in": "r²SCAN", "starting_structure": "a calculated one from the Materials Project"}, "values": {"drift_mobility_300K_cm2_per_V_s": null}, "ground_state": {"method": "r²SCAN", "program": "our DFT code", "energy_above_hull_meV_per_atom": 6, "magnetic_order": "none"}, "notes_on_the_results": {"notes": ["No value is given, since we calculate the scattering in PBEsol, in which this crystal's valence and conduction bands overlap or lie under 0.1 eV apart, or else meet once spin–orbit coupling is added."], "on_the_method": {"known_error": "It leaves out defects, dopants, polarons and two-phonon scattering, and our tests, in which ten mobilities came out 0.7 to 3.2 times those measured, had no run that failed a check, as this one did."}}, "run_times": {"this_property": ["ABINIT, PBEsol search for band valleys with its ground state (8 atoms): 7.0 min on 32 vCPUs (Intel Xeon)."]}}